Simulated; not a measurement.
{"formula": "LuPO4", "space_group": "I4_1/amd", "property": "band gap", "method": {"name": "HSE06, without phonons or spin–orbit coupling, but for the values that name the coupling", "program": "dft"}, "values": {"band_gap_eV": 8.03, "gap_type": "direct", "valence_top_at": "Γ", "conduction_bottom_at": "Γ", "least_direct_gap_eV": 8.03, "band_gap_with_spin_orbit_eV": 8.03}, "measured": ["Measured: band gap 8.3 eV.", "Measured: band gap 8.27 eV (approximate value).", "Measured: optical gap 8.6 eV (host exciton creation energy)."], "structure": {"origin_choice": 2, "cell": {"a": 6.796, "c": 5.955}, "sites": [["Lu", "4a", 0, 0.75, 0.125], ["P", "4b", 0, 0.25, 0.375], ["O", "16h", 0, 0.0733, 0.213]], "relaxed_in": "r²SCAN", "starting_structure": "a measured one from the Crystallography Open Database"}, "ground_state": {"method": "r²SCAN", "program": "dft", "energy_above_hull_meV_per_atom": 0, "band_gap_eV": 6.87, "magnetic_order": "none"}, "notes_on_the_results": {"notes": ["Spin–orbit coupling doesn't change the gap in r²SCAN on this structure, and so is taken not to change HSE06's."], "on_the_method": {"known_error": "In our tests on 19 crystals other than halides to which it gave over 6 eV, HSE06 missed the measured gap, mostly an edge of absorption, by 0.65 eV on average, and was usually too narrow."}}, "run_times": {"this_property": ["HSE06 single point with band energies (12 atoms, 32 k-points, bands at 1 k-point): 11 s on 16 vCPUs (AMD EPYC).", "r²SCAN+SOC single point with band energies (12 atoms, 4×4×4 k-mesh, with a search for the band edges over many further k-points): 6 s on 16 vCPUs (AMD EPYC).", "Together these used 4.5 vCPU-minutes.", "Of these, the runs added for a study of the band edges with spin–orbit coupling (methods run: r²SCAN+SOC) used 96 vCPU-seconds.", "A calculation may also rest on runs that weren't added for it."]}}